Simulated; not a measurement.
{"formula": "C11H10O2", "space_group": "P-1", "property": "electric field gradients and quadrupole couplings", "method": {"name": "r²SCAN+rVV10", "program": "dft", "known_error": "In our tests on 74 crystals, 83 quadrupole couplings of various elements lay typically 10% from the measured ones, and within 25% four times in five, though small ones can be far off."}, "notes": ["The gradients are for atoms at rest. Vzz is the tensor's principal value of largest size. A coupling is the size of eQVzz/h, for the isotope's tabulated quadrupole moment Q (Stone, IAEA, INDC(NDS)-0833, 2021). A site's number counts its element's sites in the structure's order.", "Our tests had no ²H. Where water or a CH₃, NH₃ or NH₄ group turns, a measured coupling is an average, and can be far smaller.", "The remaining notes are on the crystal's structure and ground state.", "In a crystal of molecules, the gap in r²SCAN+rVV10 was typically 35 to 45% narrower than by G₀W₀ in our tests."], "caution": "Some of these results are doubtful; see the notes after them.", "structure": {"cell": {"a": 6.716, "b": 7.186, "c": 9.749, "alpha": 96, "beta": 106.78, "gamma": 109.45}, "sites": [["C", "2i", 0.0046, 0.2368, 0.3994], ["C", "2i", 0.1012, 0.8698, 0.7592], ["C", "2i", 0.1058, 0.7609, 0.8687], ["C", "2i", 0.1967, 0.0825, 0.8], ["C", "2i", 0.205, 0.8625, 0.0155], ["C", "2i", 0.2937, 0.182, 0.9458], ["C", "2i", 0.2915, 0.8294, 0.2656], ["C", "2i", 0.3016, 0.0742, 0.0582], ["C", "2i", 0.3942, 0.0453, 0.3103], ["C", "2i", 0.4011, 0.1668, 0.2124], ["C", "2i", 0.4903, 0.6089, 0.7358], ["H", "2i", 0.029, 0.5969, 0.8413], ["H", "2i", 0.0795, 0.4, 0.4116], ["H", "2i", 0.1191, 0.796, 0.5448], ["H", "2i", 0.1363, 0.1856, 0.4559], ["H", "2i", 0.1918, 0.1687, 0.7148], ["H", "2i", 0.3635, 0.3461, 0.9753], ["H", "2i", 0.3486, 0.5491, 0.7744], ["H", "2i", 0.3915, 0.463, 0.222], ["H", "2i", 0.4282, 0.5659, 0.6163], ["H", "2i", 0.4694, 0.1096, 0.4274], ["O", "2i", 0.2027, 0.7453, 0.1167], ["O", "2i", 0.2749, 0.7105, 0.3463]], "relaxed_in": "r²SCAN+rVV10", "starting_structure": "a measured one from the Crystallography Open Database"}, "values": {"sites": {"C1": {"Vzz_1e21_V_per_m2": 0.86, "asymmetry": 0.73}, "C2": {"Vzz_1e21_V_per_m2": 3.44, "asymmetry": 0.16}, "C3": {"Vzz_1e21_V_per_m2": 2.13, "asymmetry": 0.27}, "C4": {"Vzz_1e21_V_per_m2": 2.37, "asymmetry": 0.22}, "C5": {"Vzz_1e21_V_per_m2": -3.9, "asymmetry": 0.3}, "C6": {"Vzz_1e21_V_per_m2": 2.87, "asymmetry": 0.27}, "C7": {"Vzz_1e21_V_per_m2": -3.83, "asymmetry": 0.33}, "C8": {"Vzz_1e21_V_per_m2": 1.72, "asymmetry": 0.23}, "C9": {"Vzz_1e21_V_per_m2": 1.59, "asymmetry": 0.86}, "C10": {"Vzz_1e21_V_per_m2": 4.25, "asymmetry": 0.28}, "C11": {"Vzz_1e21_V_per_m2": 0.86, "asymmetry": 0.61}, "H1": {"Vzz_1e21_V_per_m2": 2.79, "asymmetry": 0.06, "isotope": "2H", "quadrupole_coupling_size_MHz": 0.193, "highest_NQR_line_MHz": 0.148}, "H2": {"Vzz_1e21_V_per_m2": 2.74, "asymmetry": 0.04, "isotope": "2H", "quadrupole_coupling_size_MHz": 0.19, "highest_NQR_line_MHz": 0.144}, "H3": {"Vzz_1e21_V_per_m2": 2.71, "asymmetry": 0.02, "isotope": "2H", "quadrupole_coupling_size_MHz": 0.188, "highest_NQR_line_MHz": 0.142}, "H4": {"Vzz_1e21_V_per_m2": 2.79, "asymmetry": 0.03, "isotope": "2H", "quadrupole_coupling_size_MHz": 0.193, "highest_NQR_line_MHz": 0.146}, "H5": {"Vzz_1e21_V_per_m2": 2.88, "asymmetry": 0.08, "isotope": "2H", "quadrupole_coupling_size_MHz": 0.199, "highest_NQR_line_MHz": 0.153}, "H6": {"Vzz_1e21_V_per_m2": 2.91, "asymmetry": 0.07, "isotope": "2H", "quadrupole_coupling_size_MHz": 0.201, "highest_NQR_line_MHz": 0.154}, "H7": {"Vzz_1e21_V_per_m2": 2.77, "asymmetry": 0.03, "isotope": "2H", "quadrupole_coupling_size_MHz": 0.192, "highest_NQR_line_MHz": 0.145}, "H8": {"Vzz_1e21_V_per_m2": 2.73, "asymmetry": 0.03, "isotope": "2H", "quadrupole_coupling_size_MHz": 0.189, "highest_NQR_line_MHz": 0.143}, "H9": {"Vzz_1e21_V_per_m2": 2.8, "asymmetry": 0.04, "isotope": "2H", "quadrupole_coupling_size_MHz": 0.193, "highest_NQR_line_MHz": 0.147}, "H10": {"Vzz_1e21_V_per_m2": 2.74, "asymmetry": 0.09, "isotope": "2H", "quadrupole_coupling_size_MHz": 0.19, "highest_NQR_line_MHz": 0.147}, "O1": {"Vzz_1e21_V_per_m2": 14.9, "asymmetry": 0.14, "Vzz_axis": "at 27° to its shortest bond (to C)", "isotope": "17O", "quadrupole_coupling_size_MHz": 9.21, "highest_NQR_line_MHz": 2.75}, "O2": {"Vzz_1e21_V_per_m2": -13.8, "asymmetry": 0.23, "Vzz_axis": "at 88° to its shortest bond (to C)", "isotope": "17O", "quadrupole_coupling_size_MHz": 8.55, "highest_NQR_line_MHz": 2.54}}}, "ground_state": {"method": "r²SCAN+rVV10", "program": "dft", "energy_above_hull_meV_per_atom": 159, "magnetic_order": "none"}, "notes_on_the_results": {"notes": ["By Löwdin's projections, O1's p orbital along the axis of Vzz holds 1.27 electrons, and the two across it 1.70 each on average; O2's p orbital along the axis of Vzz holds 1.81 electrons, and the two across it 1.49 each on average. These counts move charge from anions to cations, so they compare only between sites with like neighbours, and to about 0.03 electron. In our tests such counts followed large changes of a gradient, but not always those of about 10%.", "Where the asymmetry is near 1, Vzz's sign and axis say little.", "The remaining notes are on the crystal's structure and ground state.", "Its volume ends 8% smaller than in the measured structure from which it began. The calculation leaves out thermal and zero-point expansion."]}, "run_times": {"this_property": ["r²SCAN+rVV10 single point with electric field gradients (46 atoms, 112 k-points): 24 s on 16 vCPUs (Intel Xeon).", "r²SCAN+rVV10 single point (46 atoms, 112 k-points): 41 s on 16 vCPUs (Intel Xeon).", "Together these used 17 vCPU-minutes."]}}